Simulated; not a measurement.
{"formula": "GdRh", "space_group": "Pm-3m", "property": "sound speeds, the Debye temperature, and rough estimates of the thermal conductivity", "method": {"name": "Christoffel's equation for sound, starting from the crystal as relaxed in optB86b-vdW", "program": "VASP 6.6.1", "run_in": "optB86b-vdW", "by_quantity": ["Debye temperature, longitudinal speed of sound, transverse speed of sound: optB86b-vdW, from the elastic constants"], "in_general": "The elastic constants, from strained cells in the ground state's own method, give the speeds and the Debye temperature. Cahill's model gives the conductivity of a glass, and Slack's formula a rough one for the crystal, with no scattering calculated and the anharmonicity guessed from Poisson's ratio. In our test on 51 measured crystals, with r²SCAN's elastic constants, Slack's was typically off by a factor of 2.6, either way. The ground state's own program gives the stresses. Our own scripts fit the elastic constants to them, and apply the published formulas."}, "values": {"longitudinal_sound_speed_of_a_polycrystal_in_km/s": 3.74, "shear_sound_speed_of_a_polycrystal_in_km/s": 1.61, "Debye_mean_of_the_sound_speeds_in_km/s": 1.82, "highest_sound_speed_in_any_direction_in_km/s": 3.8, "lowest_sound_speed_in_any_direction_in_km/s": 1.47, "acoustic_impedance_of_a_polycrystal_in_MRayl": 40.0, "Debye_temperature_from_the_elastic_constants_in_K": 199, "least_lattice_thermal_conductivity_at_300_K_by_Cahill's_model_in_W/(m_K)": 0.5, "lattice_thermal_conductivity_at_300_K_by_Slack's_formula_in_W/(m_K)": null}, "structure": {"cell": {"a": 3.43}, "sites": [["Gd", "1a", 0, 0, 0], ["Rh", "1b", 0.5, 0.5, 0.5]], "relaxed_in": "optB86b-vdW", "starting_structure": "a measured one from the Crystallography Open Database"}, "notes_on_the_results": {"notes": ["Sound, from the elastic constants by VASP's optB86b-vdW: in a polycrystal 3.74 km/s lengthwise and 1.61 in shear, from a bulk modulus of 113 GPa, a shear modulus of 27.8 GPa and a density of 10.70 g/cm³. Its acoustic impedance is 40.0 MRayl.", "The three waves' speeds in km/s are 3.66, 1.71 and 1.71 along a. Over all directions they range from 1.47 to 3.80.", "Debye temperature: 199 K, from a mean speed of 1.82 km/s, which is over the single crystal's directions and weights the slowest waves most.", "Cahill's model gives 0.50 W/(m K) at 300 K for the conductivity that its lattice would have as a glass, which is roughly the least that it could have.", "In optB86b-vdW it is a metal, whose electrons carry and scatter heat, so Slack's estimate is left out."]}, "run_times": {"this_calculation": ["The learned potential PET-OMat, finite-difference Hessian to precondition DFT's relaxation, 3 runs (2 atoms): 1 s each on 4 vCPUs (AMD EPYC), summing to 3 s.", "VASP, optB86b-vdW relaxation in a fixed cell for the elastic constants, 3 runs (2 atoms, 24×24×24 k-mesh, spin-polarised, 1 step): 2.4 to 18 min each on 16 vCPUs, summing to 37 min.", "Together these used 9.9 vCPU-hours."]}}